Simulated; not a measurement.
{"formula": "Lu2Ru2O7", "space_group": "Fd-3m", "property": "altermagnetism and spin splitting", "method": {"name": "r²SCAN", "program": "dft", "known_error": "Its classing of a given order agreed with a second analysis for all 137 antiferromagnets in our tests, so it is as sure as the calculated order and structure."}, "notes": ["These values belong to the calculated collinear order, which may well not be the real one, and another order would have others.", "The remaining notes are on the crystal's structure and ground state.", "r²SCAN can choose the wrong magnetic order, or give one to a crystal that really has none."], "caution": "Some of these results are doubtful; see the notes after them.", "values": {"is_altermagnet": false, "largest_spin_moment_within_a_sphere_μB": 1.18, "best_other_order_less_best_altermagnet_meV_per_magnetic_atom": null}, "structure": {"origin_choice": 2, "cell": {"a": 10.051}, "sites": [["Lu", "16c", 0, 0, 0], ["Ru", "16d", 0.5, 0.5, 0.5], ["O", "8a", 0.125, 0.125, 0.125], ["O", "48f", 0.4111, 0.125, 0.125]], "relaxed_in": "r²SCAN", "starting_structure": "a calculated one from the Materials Project"}, "ground_state": {"method": "r²SCAN", "program": "dft", "energy_above_hull_meV_per_atom": 0, "magnetic_order": "antiferromagnetic", "kind_of_order_is_decided_in_this_method": false}, "notes_on_the_results": {"notes": ["In the calculated order, spins are opposed in 2/3 of the Ru–Ru pairs at 3.55 Å. The real crystal's pattern can be another.", "It isn't an altermagnet, since a translation takes one spin's atoms to the other's, which makes the two spins' bands the same at every k-point. Of the orders that were searched, the best altermagnet lies within 1 meV per Ru of it, which is too close to rank. That compares the best order of each sort on the structure and k-points of the search's rougher runs, and so leaves out what each gains by relaxing.", "The remaining notes are on the crystal's structure and ground state.", "The magnetic order is undecided, since the states that were compared may fill their orbitals differently.", "In its magnetic order, a distortion shifts atoms by up to 0.02 Å, which is averaged out in the structure that is given.", "Without a U, the gap in r²SCAN of a compound with moments on an open d shell can be several times too narrow.", "The ground state leaves out spin–orbit coupling, which is strong on Ru, and can change or remove the moments, and with them the order and any gap."]}}